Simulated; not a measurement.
{"formula": "MgS", "space_group": "Fm-3m", "property": "the optical frequencies, with the atoms that move in each", "method": {"name": "lattice dynamics at Γ, starting from the crystal as relaxed in MS2", "program": "VASP 6.6.1", "run_in": "MS2", "as_run": ["VASP calculated the vibrations at Γ from displacements in MS2, for the relaxed crystal."], "in_general": "The harmonic frequencies at the zone centre of the primitive cell are calculated in the ground state's own method and magnetic order, for a metal or an insulator. They leave out the longitudinal shift, anharmonicity and the rest of the zone, so they can't show that a crystal is stable. Against 15 or more crystals' measurements, r²SCAN's and HSE06's highest frequency was typically 2 or 3% off, more if soft. Our DFT code gives the force constants, or VASP the forces on displaced atoms, from which our own scripts take them. The scripts impose the crystal's symmetry and the acoustic sum rule, and find the modes."}, "notes": ["VASP calculated the vibrations at Γ from displacements in MS2, for the relaxed crystal."], "values": {"lowest_optical_vibration_at_Γ_in_cm⁻¹": 237, "highest_vibration_at_Γ_without_the_longitudinal_shift_in_cm⁻¹": 237}, "structure": {"cell": {"a": 5.182}, "sites": [["Mg", "4a", 0, 0, 0], ["S", "4b", 0.5, 0.5, 0.5]], "relaxed_in": "MS2", "starting_structure": "a measured one from the Crystallography Open Database"}, "notes_on_the_results": {"notes": ["Optical vibrations at Γ in cm⁻¹: 237 (×3). Its kinetic energy is 57% Mg and 43% S. In a polar crystal these are the transverse frequencies.", "Each element's frequency in cm⁻¹, if one of its atoms moved in every primitive cell, all in step, with the other atoms held, as a root mean square over sites and directions: Mg 179 and S 156. That leaves out the forces between an atom and its own copies, the nearest 3.7 Å away, so an atom that moved alone could be far faster. The root mean square of all the frequencies at Γ, with the three acoustic ones as zero, is 168 cm⁻¹."]}, "run_times": {"this_calculation": ["VASP, MS2 forces in one displaced cell for Γ phonons, 2 runs (2 atoms, 7×7×7 k-mesh): 14 to 17 s each on 16 vCPUs (AMD EPYC)."]}}